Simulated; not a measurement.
{"formula": "Fe2TaTe3", "space_group": "P2_1/m", "property": "plasma frequency and Fermi velocity", "method": {"name": "r²SCAN+rVV10", "program": "The DFT code and BoltzTraP2 26.3.1", "known_error": "In our tests on 28 metals, its plasma frequencies missed the measured ones by 13% in the median and were mostly too high, most of all in the magnets Fe and FeSn, at 1.7 and 2.6 times the measured."}, "notes": ["BoltzTraP2 interpolated the bands from 523 irreducible k-points. The sums over the Fermi surface are at 300 K, without spin–orbit coupling. The plasma frequency is Drude's, unscreened. All electrons are taken to have one mean free path λ, which isn't calculated. Correlations that make electrons heavier are left out.", "These are the figures of the magnetic order that is given, and can change much with that order.", "The remaining notes are on the crystal's structure and ground state.", "r²SCAN+rVV10 can give a metal moments that are too large, or that the real one lacks, and can choose the wrong order.", "r²SCAN puts the magnetic metals Cr, Fe and Co too low in energy beside many of their compounds, so this crystal's energy above the hull may be too high."], "caution": "The crystal's structure or ground state is in some doubt; see the notes after the results.", "structure": {"cell": {"a": 7.886, "b": 3.675, "c": 10.382, "beta": 107.92}, "sites": [["Fe", "2e", 0.0353, 0.25, 0.4408], ["Fe", "2e", 0.5908, 0.25, 0.0869], ["Ta", "2e", 0.2351, 0.25, 0.7098], ["Te", "2e", 0.5962, 0.25, 0.834], ["Te", "2e", 0.7116, 0.25, 0.4883], ["Te", "2e", 0.9409, 0.25, 0.173]], "relaxed_in": "r²SCAN+rVV10", "starting_structure": "a guess, made by putting other elements into another crystal's structure, and relaxing or resizing it with learned potentials"}, "values": {"plasma_frequency_eV": 1.62, "rms_fermi_velocity_1e5_m_per_s": 3.48, "resistivity_times_mean_free_path_1e-16_ohm_m2": 70.4, "lowest_plasma_frequency_eV": 0.64, "highest_plasma_frequency_eV": 2.54, "resistivity_times_mean_free_path_along_best_axis_1e-16_ohm_m2": 30.5, "resistivity_times_mean_free_path_along_worst_axis_1e-16_ohm_m2": 363, "spin_polarisation_of_current_percent": 7}, "ground_state": {"method": "r²SCAN+rVV10", "program": "dft", "energy_above_hull_meV_per_atom": 21, "magnetic_order": "ferrimagnetic", "kind_of_order_is_decided_in_this_method": false}, "notes_on_the_results": {"notes": ["The plasma frequency is 2.54 eV along b, 1.03 at 11° from [101] and 0.64 at 5° from [10−1], with a root mean square of 1.62.", "The resistivity times λ is 30.5 × 10⁻¹⁶ Ω m² along b, 140 at 11° from [101] and 363 at 5° from [10−1], with a harmonic mean of 70.4.", "The mean plasma frequency is 1.19 eV for the majority spin and 1.11 eV for the minority spin, which add in squares. In these sums the two spins have 0.05 and 0.15 states per eV and atom, with root-mean-square velocities of 5.06 and 2.75 × 10⁵ m/s. With one relaxation time, the current's spin polarisation is 7%, in favour of the majority spin.", "The remaining notes are on the crystal's structure and ground state.", "The magnetic order is undecided, since the lowest states are too close to rank with confidence."]}, "run_times": {"this_property": ["r²SCAN+rVV10 single point with band energies, 5 runs (12 atoms, 336 k-points, spin-polarised): from 38 s (bands at 80 k-points) to 84 s (bands at 523 k-points) on 16 vCPUs (AMD EPYC), summing to 5.3 min.", "BoltzTraP2, band interpolation and Boltzmann transport, 3 runs (12 atoms, 9 bands): from 3 s (80 irreducible k-points) to 4 s (523 irreducible k-points) on 4 vCPUs (AMD EPYC), summing to 11 s.", "Together these used 85 vCPU-minutes."]}}